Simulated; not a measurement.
{"formula": "Cu3FeO6", "space_group": "Cmmm", "property": "Bader charges", "method": {"name": "r²SCAN+U (U = 3 eV on Cu and 2.5 eV on Fe), with Bader's analysis of the density", "program": "our DFT code", "known_error": "In our tests on over 100 crystals, our DFT code's and VASP's mean charges of an element differed by 0.01 e in the median, and by about 0.3 e at most, in perchlorates, where our DFT code's match a calculation with all the electrons."}, "notes": ["Sites are numbered by element in the order of the structure's list, and are given only where an element's atoms differ by 0.05 e or more.", "A Bader charge is not an oxidation state: in a salt it's usually smaller, and in an alloy it also counts how the atoms share the space.", "Our own script averages the atoms' charges, and gives any maximum of the density on a bond between two like atoms of a non-metal or metalloid to those atoms.", "The remaining notes are on the crystal's structure and ground state.", "In our tests on ten oxides and oxychlorides of divalent Cu, the gap in r²SCAN with a U missed measured ones by 0.4 eV on average, and was from 1.0 too narrow to 0.4 too wide.", "r²SCAN+U can choose the wrong magnetic order, or give one to a crystal that really has none.", "Where Cu is beyond divalent, the gap and the moments can be false: r²SCAN with a U gave both to LaCuO₃, whose films are paramagnetic metals (Wang et al., arXiv:2504.07369, 2025)."], "caution": "The crystal's structure or ground state is in some doubt; see the notes after the results.", "structure": {"cell": {"a": 6.778, "b": 9.543, "c": 3.054}, "sites": [["Cu", "2a", 0, 0, 0], ["Cu", "4f", 0.25, 0.25, 0.5], ["Fe", "2b", 0.5, 0, 0], ["O", "4j", 0, 0.3604, 0.5], ["O", "8p", 0.1976, 0.1261, 0]], "relaxed_in": "r²SCAN+U (U = 3 eV on Cu and 2.5 eV on Fe)", "starting_structure": "a calculated one from the Alexandria database"}, "values": {"mean_charges_e": {"Cu": 1.37, "Fe": 1.94, "O": -1.01}, "charges_of_unlike_sites_e": {"Cu1": 1.23, "Cu2": 1.44, "O1": -1.08, "O2": -0.97}, "mean_basin_volumes_Å3": {"Cu": 8.6, "Fe": 8.0, "O": 10.9}}, "ground_state": {"method": "r²SCAN+U", "program": "our DFT code", "energy_above_hull_meV_per_atom": 154, "magnetic_order": "antiferromagnetic"}, "notes_on_the_results": {"notes": ["The remaining notes are on the crystal's structure and ground state.", "In its magnetic order, a distortion strains the crystal by up to 0.5% and shifts atoms by up to 0.03 Å, which is averaged out in the structure that is given."]}, "run_times": {"this_property": ["Our DFT code, r²SCAN+U single point with Bader charges (20 atoms, 8×8×8 k-mesh, spin-polarised): 1.9 min on 16 vCPUs (AMD EPYC)."]}}